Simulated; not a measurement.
{"formula": "NaBaP3O9", "space_group": "P2_12_12_1", "property": "relaxed structure and ground state", "method": {"name": "r²SCAN", "program": "VASP 6.6.1", "in_general": "The crystal is relaxed with density functional theory in VASP, a plane-wave PAW code, using r²SCAN, a meta-GGA functional, with spin. DFT starts from a learned potential's guess (PET-MAD or PET-OMat) where that lies near the starting structure, and from the starting structure too where the guess goes far. A few collinear magnetic orders are tried wherever a moment survives, and the relaxation keeps the starting symmetry unless such an order lowers it. All this is at 0 K, for perfectly ordered crystals, without zero-point energy, spin–orbit coupling, a Hubbard U or long-range dispersion forces. VASP gives the energies, forces and stresses, and our own optimiser moves the atoms and the cell, with the stress corrected for the finite cutoff."}, "values": {"volume_Å3_per_atom": 14.05, "density_g_per_cm3": 3.35, "formation_energy_eV_per_atom": -2.63, "cohesive_energy_eV_per_atom": 5.38, "band_gap_eV": 6.31, "least_direct_gap_eV": 6.31, "magnetic_order": "none"}, "structure": {"cell": {"a": 5.763, "b": 11.086, "c": 12.312}, "sites": [["Na", "4a", 0.1019, 0.025, 0.3653], ["Ba", "4a", 0.0964, 0.3928, 0.4174], ["P", "4a", 0.0898, 0.2997, 0.6852], ["P", "4a", 0.1018, 0.6513, 0.6438], ["P", "4a", 0.1153, 0.912, 0.6295], ["O", "4a", 0.0122, 0.0615, 0.9275], ["O", "4a", 0.0226, 0.9991, 0.5484], ["O", "4a", 0.0843, 0.1806, 0.7591], ["O", "4a", 0.0817, 0.4028, 0.7765], ["O", "4a", 0.1059, 0.7786, 0.5801], ["O", "4a", 0.1226, 0.8041, 0.8847], ["O", "4a", 0.1572, 0.0625, 0.1812], ["O", "4a", 0.1688, 0.3745, 0.1938], ["O", "4a", 0.1842, 0.6929, 0.1271]], "relaxed_in": "r²SCAN", "starting_structure": "a measured one from the Crystallography Open Database", "before_relaxation": {"space_group": "P2_12_12_1", "cell": {"a": 5.785, "b": 11.055, "c": 12.278}, "sites": [["Na", "4a", 0.1016, 0.0236, 0.3643], ["Ba", "4a", 0.0985, 0.392, 0.4193], ["P", "4a", 0.0905, 0.2992, 0.6863], ["P", "4a", 0.1043, 0.6526, 0.6424], ["P", "4a", 0.1152, 0.9134, 0.629], ["O", "4a", 0.0069, 0.0623, 0.9303], ["O", "4a", 0.0216, 0.9992, 0.5478], ["O", "4a", 0.0799, 0.1804, 0.7622], ["O", "4a", 0.085, 0.4043, 0.7769], ["O", "4a", 0.1114, 0.7794, 0.5791], ["O", "4a", 0.1168, 0.8027, 0.8846], ["O", "4a", 0.1548, 0.0595, 0.1807], ["O", "4a", 0.1622, 0.3703, 0.1937], ["O", "4a", 0.18, 0.6929, 0.1306]]}}, "measured": ["Measured at an unlisted temperature: a = 5.785 Å, b = 11.055 Å and c = 12.278 Å (Martin and Mitschler, Acta Crystallographica B 28, 2348, 1972; COD 2107409). The relaxed volume is 0.2% larger. In the measured cell, the relaxed fractional coordinates put every atom within 0.06 Å of its measured place."], "notes_on_the_results": {"notes": ["Relaxed NaBaP₃O₉: space group P2_12_12_1, 56 atoms in the primitive cell, 14.05 Å³ per atom, 3.35 g/cm³", "Neighbours: Na has 6 O at 2.32 to 2.54 Å [NaO₆ octahedron, angles 72 to 114°; 1 more O at 3.19 Å]. Ba has 8 O at 2.67 to 3.03 Å [1 more O at 3.40 Å]. P1, P2 and P3 have 4 O at 1.48 to 1.64 Å. O1, O2, O7 and O8 have 1 P at 1.48 to 1.49 Å, 1 Na at 2.32 to 2.54 Å and 1 Ba at 2.67 to 2.79 Å. O3, O4 and O5 have 2 P at 1.60 to 1.64 Å (124 to 129° apart). O6 and O9 have 1 P at 1.49 to 1.50 Å, 1 Na at 2.48 to 2.49 Å and 2 Ba at 2.75 to 3.03 Å. The shortest Na–Ba distance is 3.95 Å.", "Formation energy: −2.630 eV per atom, from bcc Na (space group Im-3m), bcc Ba (space group Im-3m), black P (space group Cmce; measured enthalpies usually start from red P or else from white P, which lies higher) and O₂ molecules.", "Magnetism: no moments survive from a start with parallel spins.", "Band gap (r²SCAN): 6.31 eV, direct, at Γ. The valence bands are as high at the zone-boundary point k = (0.5, 0, 0.5), to within 0.01 eV. Here k is in the reciprocal axes of the conventional cell."]}, "run_times": {"this_calculation": ["The learned potential PET-MAD, first guess at the structure, which DFT may not use (56 atoms): 19 s on 4 vCPUs (AMD EPYC).", "VASP, r²SCAN single point, 2 runs (56 atoms): 20 min (8 k-points, spin-polarised, light settings) and 21 min (45 k-points) on 16 vCPUs (AMD EPYC).", "The learned potential PET-OMat, finite-difference Hessian to precondition DFT's relaxation (56 atoms): 21 s on 4 vCPUs (AMD EPYC).", "VASP, r²SCAN relaxation (56 atoms, 8 k-points, 3 steps): 29 min on 16 vCPUs (AMD EPYC).", "VASP, r²SCAN single point with band energies (56 atoms, 12 k-points, bands at 78 k-points): 76 min on 16 vCPUs (AMD EPYC).", "Together these used 39 vCPU-hours."]}}